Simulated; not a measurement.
{"formula": "SrPt3O4", "space_group": "Pm-3n", "property": "band gap", "method": {"name": "HSE06, without phonons or spin–orbit coupling, but for the values that name the coupling", "program": "dft", "known_error": "In our tests HSE06 closed several narrow gaps, of up to 0.3 eV, and an optical one of 0.75 eV. A zero can also be false where the real crystal has a lower symmetry."}, "notes": ["The calculation keeps the crystal's symmetry, so it could miss a gap that needs orbitals or charges to order, or atoms to pair."], "caution": "The crystal's structure or ground state is in some doubt; see the notes after the results.", "structure": {"cell": {"a": 5.872}, "sites": [["Sr", "2a", 0, 0, 0], ["Pt", "6c", 0.25, 0, 0.5], ["O", "8e", 0.25, 0.25, 0.25]], "relaxed_in": "r²SCAN", "starting_structure": "a calculated one from the Materials Project"}, "values": {"band_gap_eV": 0.0, "band_gap_with_spin_orbit_eV": 0.0}, "ground_state": {"method": "r²SCAN", "program": "dft", "energy_above_hull_meV_per_atom": 54, "band_gap_eV": 0.0, "band_gap_with_spin_orbit_eV": 0.0, "magnetic_order": "none"}, "notes_on_the_results": {"notes": ["The bands touch, cross or nearly do, so any gap is under 0.05 eV.", "The band edges aren't followed once the gap has closed, so how far the bands overlap or have crossed is unknown.", "When HSE06 is made self-consistent with spin–orbit coupling, any gap is still under 0.05 eV.", "The remaining notes are on the crystal's structure and ground state.", "The ground state's bands, in r²SCAN, touch or overlap only slightly, and that functional can close a real gap."]}, "run_times": {"this_property": ["HSE06 single point with band energies (16 atoms, 5×5×5 k-mesh, bands at 4 k-points): 26 s on 16 vCPUs (Intel Xeon).", "HSE06 single point (16 atoms, 5×5×5 k-mesh): 21 s on 16 vCPUs (Intel Xeon).", "HSE06+SOC single point with band energies, 2 runs (16 atoms, 5×5×5 k-mesh): 99 s (bands at 1 k-point) and 2.2 min (bands at 3 k-points) on 32 vCPUs.", "Together these used 2.3 vCPU-hours."]}}